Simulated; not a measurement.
{"material": "amorphous Si₂₈Te₇₂", "family": "selector and phase-change alloys", "design": {"base": "Te", "second": "Si", "second_percent": 28, "third": null, "third_percent": 0, "fourth": null, "fourth_percent": 0}, "nominal_atomic_percent": {"Si": 28.0, "Te": 72.0}, "method": "One cell of this glass, which learned potentials quenched from the melt and DFT then relaxed. One cell's values scatter about the glass's. The melts were cooled under a load, which was chosen to bring six trial glasses near their measured densities. So fast a quench leaves more disorder than a real glass has, and the composition may really crystallise or unmix. VASP then calculated the cells in r²SCAN+rVV10 at one k-point, without spin. A cell counts as relaxed if no force is over 0.15 eV/Å. A learned potential proposes how the ions follow a strain or a field, and directions in which it slides are pinned. That can leave one cell's modulus a fifth too high. The moduli are Voigt's averages, an upper bound. Neighbours are counted within 0.4 Å of the sum of their covalent radii but not across four-membered rings, and their means are over the atoms. The mean bond length averages each kind of bond's median. The formation energy is from the elements' crystals and molecules, whose runs had their own cutoff and k-meshes, with no correction. The electrons' responses are plain r²SCAN's. The spectrum is of independent electrons on a finer mesh, with the empty bands raised by HSE06's shift. Tauc's line is fitted where α is 100,000 to 400,000 per cm. The index is at 1550 nm, from that spectrum alone. The index leaves out the defects' absorption, below the Tauc gap or under 0.25 eV in r²SCAN. A nearly gapless cell's index can be a fifth from the others'.", "check_against_measurements": {"summary": "Against measurements on chalcogenide films and glasses, this method's mean error, and its root-mean-square error in a change, were: density 3% low and 4% (32 cases, and 1 with no value); Young's modulus 14% low and 20% (32 cases); index 7% high and 11% (18 cases); dielectric constant κ 4% high and 24% (8 cases, and 2 with no value); Tauc gap 22% low and 29% (27 cases). Over amorphous materials of all sorts, they were 1% high and 2% for 50 bond lengths, and 1% high and 13% for 53 coordination numbers. Between like materials the Tauc gap did no better than predicting no change. There were too few cases to judge dielectric constant κ. No formation energy or thermal conductivity was compared.", "properties": {"density": {"bar": "met", "least_change_taken_as_resolved": "10%"}, "Young's modulus": {"bar": "missed, with an error in a change of 20%, against a bar of 13% and 44% for predicting no change", "least_change_taken_as_resolved": "22%"}, "refractive index": {"bar": "missed, with an error in a change of 11%, against a bar of 3.5% and 22% for predicting no change", "least_change_taken_as_resolved": "13%"}, "mean bond length": {"bar": "missed, with an error in a change of 2.7% among films, against a bar of 2% and 22% for predicting no change", "least_change_taken_as_resolved": "4%"}, "mean coordination number": {"bar": "missed, with an error in a change of 13% (15% among films), against a bar of 10% and 69% for predicting no change", "least_change_taken_as_resolved": "17%"}}, "failed": {"Tauc gap, between like materials": "an error in a change of 29%, against a bar of 9% and 24% for predicting no change"}}, "atoms_in_the_cell": {"Si": 28, "Te": 72}, "density_g_per_cm3": 4.609, "youngs_modulus_gpa": 16.552, "mean_coordination": 2.56, "mean_bond_length_angstrom": 2.573, "formation_energy_ev_per_atom": 0.027, "bulk_modulus_gpa": 12.933, "shear_modulus_gpa": 6.432, "failures": [], "structure_from_the_learned_potential": {"cubic_cell_side_angstrom": 15.256, "positions_angstrom": {"Si": [[14.266, 13.197, 8.865], [7.056, 0.419, 7.081], [13.274, 4.158, 12.218], [8.133, 1.259, 0.228], [5.827, 14.003, 13.455], [8.939, 13.658, 4.514], [1.908, 0.125, 4.619], [10.391, 14.024, 1.801], [1.804, 14.759, 1.163], [4.683, 0.359, 7.01], [1.389, 5.482, 11.141], [15.255, 0.997, 3.494], [1.92, 8.054, 1.228], [6.58, 2.238, 12.287], [14.953, 2.907, 13.254], [11.467, 5.987, 5.145], [6.88, 6.28, 3.989], [13.481, 14.565, 12.08], [4.236, 3.258, 9.416], [9.941, 8.397, 10.584], [15.108, 11.671, 10.48], [13.935, 4.255, 4.466], [0.533, 2.737, 2.038], [1.605, 13.913, 6.391], [9.149, 8.306, 14.268], [7.824, 11.019, 12.26], [4.9, 8.093, 6.3], [2.562, 9.15, 9.588]], "Te": [[9.996, 12.03, 11.452], [11.573, 12.997, 15.08], [8.126, 10.583, 14.708], [2.359, 13.541, 14.279], [6.134, 1.411, 1.727], [5.549, 4.285, 7.518], [3.478, 1.939, 5.413], [5.814, 12.363, 11.528], [4.644, 9.42, 4.115], [4.618, 5.149, 3.702], [1.743, 4.341, 13.405], [2.356, 11.505, 10.583], [7.379, 8.713, 11.023], [14.577, 14.648, 1.641], [1.595, 10.04, 15.018], [8.259, 14.499, 13.837], [13.754, 2.825, 0.322], [2.012, 8.629, 3.702], [0.574, 15.072, 8.343], [3.372, 6.114, 6.558], [13.511, 1.824, 5.085], [14.914, 6.978, 1.466], [4.598, 0.903, 13.109], [7.873, 2.385, 8.485], [11.226, 8.32, 12.786], [0.364, 0.726, 12.183], [1.007, 4.71, 3.515], [4.173, 0.737, 9.451], [12.831, 10.735, 2.211], [12.149, 5.08, 2.879], [4.018, 13.194, 6.729], [9.67, 4.644, 11.261], [12.309, 14.408, 9.854], [10.123, 10.458, 9.148], [11.468, 13.543, 4.043], [5.398, 4.272, 11.447], [8.111, 0.802, 10.839], [3.004, 13.677, 3.111], [14.234, 12.254, 12.795], [11.621, 2.703, 10.973], [8.086, 13.054, 2.206], [13.722, 9.064, 0.071], [7.304, 7.325, 6.272], [0.554, 8.599, 8.182], [4.819, 12.867, 0.199], [13.59, 5.705, 6.491], [9.798, 4.374, 6.041], [4.452, 9.691, 15.093], [12.362, 5.17, 14.323], [11.722, 0.22, 13.589], [7.91, 11.983, 6.05], [3.841, 6.915, 0.122], [13.306, 11.918, 6.952], [8.431, 4.343, 3.601], [8.211, 3.29, 13.964], [0.309, 12.02, 5.329], [10.196, 6.431, 9.104], [8.346, 0.796, 4.975], [7.885, 13.617, 8.31], [9.709, 7.298, 1.198], [4.686, 9.677, 8.266], [7.175, 8.132, 2.261], [10.651, 8.375, 5.173], [7.325, 6.93, 13.162], [5.876, 4.209, 1.308], [13.215, 9.125, 4.363], [14.19, 5.832, 10.584], [14.163, 9.363, 10.283], [2.893, 7.504, 11.516], [2.577, 1.936, 0.887], [1.799, 3.912, 9.213], [10.26, 1.292, 1.597]]}}, "structure_relaxed_by_dft": {"cubic_cell_side_angstrom": 15.317, "positions_angstrom": {"Si": [[14.364, 13.458, 8.721], [7.302, 0.662, 7.099], [13.198, 4.458, 12.866], [8.085, 1.414, 0.187], [5.787, 14.088, 13.504], [9.02, 13.892, 4.425], [2.091, 15.166, 4.794], [10.334, 14.233, 1.579], [1.904, 14.535, 1.39], [4.937, 0.512, 7.013], [1.369, 5.486, 11.589], [0.115, 0.632, 3.749], [1.963, 7.786, 1.053], [6.417, 2.184, 12.309], [14.887, 3.029, 13.728], [11.625, 5.953, 5.204], [6.809, 6.47, 3.898], [13.491, 14.745, 11.96], [3.97, 3.459, 9.498], [10.03, 8.685, 10.528], [14.923, 11.62, 10.136], [14.024, 3.969, 4.643], [0.578, 2.352, 2.245], [1.977, 13.864, 6.737], [9.096, 8.374, 14.202], [7.772, 11.193, 12.221], [4.741, 8.213, 6.271], [2.437, 8.896, 9.629]], "Te": [[9.977, 12.23, 11.52], [11.539, 13.173, 14.932], [8.067, 10.676, 14.661], [2.311, 13.332, 14.52], [6.237, 1.437, 1.855], [5.223, 4.63, 7.625], [3.518, 1.855, 5.404], [5.765, 12.535, 11.48], [4.456, 9.491, 4.091], [4.61, 5.21, 3.592], [1.879, 4.091, 13.682], [1.987, 11.107, 10.801], [7.45, 8.901, 10.908], [14.807, 14.164, 2.065], [1.52, 9.618, 14.736], [8.202, 14.718, 13.845], [13.916, 2.688, 0.741], [1.915, 8.528, 3.486], [0.948, 15.095, 8.695], [3.146, 6.238, 6.53], [13.712, 1.534, 5.33], [15.036, 6.595, 1.395], [4.433, 0.851, 13.168], [8.017, 2.607, 8.585], [11.183, 8.529, 12.762], [0.163, 1.0, 12.264], [1.03, 4.392, 3.671], [4.304, 0.956, 9.431], [13.064, 10.422, 1.875], [12.283, 4.873, 3.02], [4.429, 13.347, 6.97], [9.904, 4.785, 10.994], [12.378, 14.671, 9.679], [10.217, 10.816, 9.163], [11.456, 13.56, 3.721], [5.304, 4.291, 11.512], [8.173, 0.972, 10.844], [3.341, 13.597, 3.241], [14.202, 12.361, 12.491], [12.124, 3.17, 10.91], [7.974, 13.426, 2.136], [13.848, 8.556, 15.182], [7.137, 7.442, 6.254], [0.536, 8.074, 8.196], [4.851, 12.727, 0.099], [13.595, 5.363, 6.693], [9.608, 4.698, 6.054], [4.419, 9.558, 14.939], [11.491, 4.969, 14.554], [11.759, 0.307, 13.567], [8.057, 12.278, 6.066], [4.009, 6.783, 15.256], [13.735, 12.619, 6.45], [8.473, 4.59, 3.558], [8.005, 3.395, 13.935], [0.975, 11.577, 6.413], [10.325, 6.71, 9.008], [8.783, 0.98, 5.092], [8.11, 13.927, 8.346], [9.556, 7.226, 1.053], [4.393, 9.783, 8.24], [7.22, 8.37, 2.262], [11.004, 8.392, 5.181], [7.325, 7.051, 12.962], [5.653, 4.177, 1.211], [13.492, 9.229, 4.248], [14.38, 6.486, 11.827], [13.754, 9.486, 9.425], [3.189, 7.295, 11.472], [2.616, 1.655, 1.038], [1.488, 3.999, 9.52], [10.336, 1.44, 1.354]]}}, "run_times": ["melt and quench on a learned NEP in LAMMPS, and an anneal on PET-MAD-S 1.6, 6 runs (100 atoms): 1,005 to 1,084 s each on 4 vCPUs (AMD EPYC).", "r²SCAN+rVV10 relaxation in VASP, 6 runs (100 atoms): 510 to 3,386 s each on 16 vCPUs (AMD EPYC, Intel Xeon).", "r²SCAN response to a field in VASP, 4 runs (100 atoms): 1,635 to 4,879 s each on 16 vCPUs (AMD EPYC).", "r²SCAN+rVV10 force constants in VASP, 4 runs (100 atoms): 566 to 1,253 s each on 16 vCPUs (AMD EPYC, Intel Xeon).", "r²SCAN+rVV10 elastic constants in VASP, 6 runs (100 atoms): 865 to 1,482 s each on 16 vCPUs (AMD EPYC).", "HSE06 levels in VASP, 4 runs (100 atoms): 156 to 208 s each on 16 vCPUs (AMD EPYC).", "r²SCAN optical spectrum in VASP, 4 runs (100 atoms): 378 to 2,152 s each on 16 vCPUs (AMD EPYC, Intel Xeon)."]}